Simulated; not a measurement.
{"formula": "RuSbTe", "space_group": "P2_1/c", "property": "vacancy", "of": {"defect": "Te vacancy", "charge": 0}, "method": {"name": "r²SCAN supercell, relaxed in a fixed cell", "program": "dft", "known_error": "In 25 pure metals the vacancy's energy was 0.3 eV from the measured one on average and up to 1.1 eV off, and five vacancies other than O's in compounds with a gap were 0.2 to 1.1 eV too low; no alloy or metallic compound was checked, and of magnetic compounds only two oxides, whose O vacancies were 0.3 and 0.9 eV too high."}, "notes": ["It is in a supercell of 72 atoms that repeats every 12.3 Å.", "In the compound the chemical potential of Te is at most its element's, and wherever it is lower, the vacancy costs less by as much.", "Only the neutral defect was calculated, though in a crystal with a gap a charged one may cost less.", "The values leave out spin–orbit coupling."], "caution": "Some of these results are doubtful; see the notes after them.", "structure": {"cell": {"a": 6.648, "b": 6.565, "c": 6.712, "beta": 113.97}, "sites": [["Ru", "4e", 0.2233, 0.0003, 0.2062], ["Sb", "4e", 0.3591, 0.1396, 0.618], ["Te", "4e", 0.1538, 0.635, 0.3201]], "relaxed_in": "r²SCAN", "starting_structure": "a calculated one from the Materials Project"}, "values": {"formation_energy_with_its_atom_put_in_its_element_eV": 3.9, "element_as": "trigonal Te (space group P3_121)", "change_of_net_moment_muB": 0.0}, "ground_state": {"method": "r²SCAN", "program": "dft", "energy_above_hull_meV_per_atom": 18, "magnetic_order": "none"}, "notes_on_the_results": {"notes": ["With no atom moved, it would take 4.61 eV in a run without spin, and perhaps far less with spin.", "Relaxing moves the nearest atoms: 3 Ru by 0.18 Å outwards on average; 1 Sb by 0.17 Å outwards.", "The crystal's gap in r²SCAN is 0.69 eV, and the vacancy leaves 2.0 empty states in it, about 0.5 eV above the valence band. Its filled levels lie in the valence band or near it, so any electrons that it frees lie that low, which doesn't rule out a deep donor.", "A learned potential (PET-OMat) gave DFT its first guess, and found no other low minimum by pushing the atoms around this vacancy.", "The remaining notes are on the crystal's structure and ground state.", "The crystal lies 18 meV per atom above another structure of this formula, one from our own calculations in space group P2_1/c too but with its atoms arranged differently.", "Without spin–orbit coupling, a narrow gap in r²SCAN of a compound of Sb, Te, Hg or Tl can be too wide as well as too narrow."]}, "run_times": {"this_property": ["The learned potential PET-OMat, relaxations of a supercell with a vacancy (71 atoms, 1 defect position): 33 s on 16 vCPUs (AMD EPYC).", "r²SCAN relaxation in a fixed cell, 2 runs (6 k-points, 5 steps): 51 s (72 atoms) and 54 s (71 atoms) on 16 vCPUs (AMD EPYC).", "r²SCAN single point, 4 runs (71 atoms): from 33 s (6 k-points) to 1.9 min (3×3×3 k-mesh) on 16 vCPUs (AMD EPYC), summing to 5.4 min.", "r²SCAN single point, 2 runs (12 atoms): 9 s (36 k-points) and 19 s (162 k-points) on 4 vCPUs (AMD EPYC).", "Together these used 2.1 vCPU-hours.", "Its runs, timed or not, include those on the perfect crystal, but not any shared ones behind its element's energy."]}}